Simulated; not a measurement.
{"series": "Se replaced by S (3/4 for each (1×1) cell), on bare (0001) faces of the class: layered", "what_changes": "the material, and with it the slab's cell and thickness", "about": "These values are gathered from the members' own records, and the series may have further members that aren't given here. A pair of members is compared in the methods that have both. The methods disagree on it if two put it in opposite orders, each by more than any stated margin, and it's otherwise too close to tell if one is within that margin. Signs are counted likewise. A percentage is null where the mean size is within the margin. Agreement between methods doesn't show that they're right.", "quantities": [{"quantity": "the mean energy of Se(surface) + H₂S(g) → S(surface) + H₂Se(g), in eV", "methods_and_checks": ["r²SCAN+rVV10, on the lowest structures that a search on learned potentials and DFT's relaxations found. A mean or a change counts from the starting surface. RPBE, rev-vdW-DF2 and HSE06 are single points on the r²SCAN+rVV10 structures and lattice, and of those only rev-vdW-DF2 has dispersion. The cell keeps the untreated lattice, so a modified layer can be strained. Energies have no zero-point, thermal or spin–orbit terms, and none is a barrier. These values haven't been checked against measurements."], "members": [{"member": "a monolayer of MoSe₂, at 7.9 per nm²", "note": "The added atoms lie on the surface, and break none of its back bonds.", "r²SCAN+rVV10": 0.18, "RPBE": 0.13, "rev-vdW-DF2": 0.15, "HSE06": 0.21}, {"member": "a monolayer of WSe₂, at 8.0 per nm²", "note": "The added atoms lie on the surface, and break none of its back bonds.", "r²SCAN+rVV10": 0.09, "RPBE": 0.03, "rev-vdW-DF2": 0.05, "HSE06": 0.11}], "agreement": {"margin": 0.03, "all methods": {"on_each_member's_sign": {"agree": 1, "disagree": 0, "too_close_to_tell": 1}, "on_each_pair's_order": {"agree": 1, "disagree": 0}}, "RPBE against r²SCAN+rVV10": {"on_each_member's_sign": {"agree": 1, "disagree": 0, "too_close_to_tell": 1}, "on_each_pair's_order": {"agree": 1, "disagree": 0}, "mean_difference": -0.055, "mean_absolute_difference_as_percent_of_the_mean_size": 40.7, "mean_absolute_difference_in_changes_between_members_as_percent_of_their_mean_size": 11.1}, "rev-vdW-DF2 against r²SCAN+rVV10": {"on_each_member's_sign": {"agree": 2, "disagree": 0}, "on_each_pair's_order": {"agree": 1, "disagree": 0}, "mean_difference": -0.035, "mean_absolute_difference_as_percent_of_the_mean_size": 25.9, "mean_absolute_difference_in_changes_between_members_as_percent_of_their_mean_size": 11.1}, "HSE06 against r²SCAN+rVV10": {"on_each_member's_sign": {"agree": 2, "disagree": 0}, "on_each_pair's_order": {"agree": 1, "disagree": 0}, "mean_difference": 0.025, "mean_absolute_difference_as_percent_of_the_mean_size": 18.5, "mean_absolute_difference_in_changes_between_members_as_percent_of_their_mean_size": 11.1}}}, {"quantity": "the rise of the vacuum level over the slab's inside, in eV", "methods_and_checks": ["r²SCAN+rVV10, on the lowest structures that a search on learned potentials and DFT's relaxations found. A mean or a change counts from the starting surface. RPBE, rev-vdW-DF2 and HSE06 are single points on the r²SCAN+rVV10 structures and lattice, and of those only rev-vdW-DF2 has dispersion. The cell keeps the untreated lattice, so a modified layer can be strained. Energies have no zero-point, thermal or spin–orbit terms, and none is a barrier. These values haven't been checked against measurements."], "members": [{"member": "a monolayer of MoSe₂, at 7.9 per nm²", "r²SCAN+rVV10": 0.52, "RPBE": 0.54, "rev-vdW-DF2": 0.52, "HSE06": 0.56}, {"member": "a monolayer of WSe₂, at 8.0 per nm²", "r²SCAN+rVV10": 0.5, "RPBE": 0.52, "rev-vdW-DF2": 0.5, "HSE06": 0.52}], "agreement": {"margin": 0.03, "all methods": {"on_each_member's_sign": {"agree": 2, "disagree": 0}, "on_each_pair's_order": {"agree": 0, "disagree": 0, "too_close_to_tell": 1}}, "RPBE against r²SCAN+rVV10": {"on_each_member's_sign": {"agree": 2, "disagree": 0}, "on_each_pair's_order": {"agree": 0, "disagree": 0, "too_close_to_tell": 1}, "mean_difference": 0.02, "mean_absolute_difference_as_percent_of_the_mean_size": 3.9, "mean_absolute_difference_in_changes_between_members_as_percent_of_their_mean_size": null}, "rev-vdW-DF2 against r²SCAN+rVV10": {"on_each_member's_sign": {"agree": 2, "disagree": 0}, "on_each_pair's_order": {"agree": 0, "disagree": 0, "too_close_to_tell": 1}, "mean_difference": 0.0, "mean_absolute_difference_as_percent_of_the_mean_size": 0.0, "mean_absolute_difference_in_changes_between_members_as_percent_of_their_mean_size": null}, "HSE06 against r²SCAN+rVV10": {"on_each_member's_sign": {"agree": 2, "disagree": 0}, "on_each_pair's_order": {"agree": 0, "disagree": 0, "too_close_to_tell": 1}, "mean_difference": 0.03, "mean_absolute_difference_as_percent_of_the_mean_size": 5.9, "mean_absolute_difference_in_changes_between_members_as_percent_of_their_mean_size": null}}}]}